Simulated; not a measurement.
{"formula": "KNa3Ag2Sb2", "space_group": "Pm", "property": "band gap", "method": {"name": "HSE06, without phonons or spin–orbit coupling, but for the values that name the coupling", "program": "dft", "known_error": "In our tests on 80 compounds of Cu or Ag, HSE06 missed the measured gap by 0.35 eV on average, and was usually too narrow."}, "notes": ["The change that spin–orbit coupling makes to the gap is from HSE06 made self-consistent with it.", "Coordinates of k are in the reciprocal axes of the conventional cell."], "structure": {"cell": {"a": 5.976, "b": 5.785, "c": 6.534, "beta": 100.24}, "sites": [["K", "1a", 0, 0, 0], ["Na", "1a", 0.3706, 0, 0.6585], ["Na", "1b", 0.091, 0.5, 0.3542], ["Na", "1b", 0.7284, 0.5, 0.6843], ["Ag", "2c", 0.5507, 0.2513, 0.182], ["Sb", "1a", 0.8244, 0, 0.4723], ["Sb", "1b", 0.2823, 0.5, 0.8864]], "relaxed_in": "r²SCAN+rVV10", "starting_structure": "a calculated one from the Open Quantum Materials Database"}, "values": {"band_gap_eV": 1.1, "gap_type": "indirect", "valence_top_at": "zone-boundary point k = (0.5, 0, −0.5)", "conduction_bottom_at": "Γ", "least_direct_gap_eV": 1.43, "least_direct_gap_at": "zone-boundary point k = (0.5, 0, −0.5)", "band_gap_with_spin_orbit_eV": 1.06, "least_direct_gap_with_spin_orbit_eV": 1.36}, "ground_state": {"method": "r²SCAN+rVV10", "program": "dft", "energy_above_hull_meV_per_atom": 20, "band_gap_eV": 0.9, "band_gap_with_spin_orbit_eV": 0.87, "magnetic_order": "none"}, "run_times": {"this_property": ["HSE06 single point with band energies, 2 runs (8 atoms): 5 s (3×3×3 k-mesh, bands at 1 k-point) and 12 s (80 k-points, bands at 4 k-points) on 16 vCPUs (AMD EPYC).", "HSE06+SOC single point with band energies (8 atoms, 3×3×3 k-mesh, bands at 1 k-point): 85 s on 16 vCPUs (Intel Xeon).", "Together these used 27 vCPU-minutes."]}}